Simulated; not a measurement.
{"subject": "Diffusion of Be along the coincidence interface of Mo(001) with TiN(001)", "series": ["Solutes and the host's own atoms diffusing along the coincidence interface of Mo(001) with TiN(001), in which the moving element changes", "Diffusion of Be along interfaces of Mo (bcc), in which the liner or cap changes"], "method": "Plane-wave PAW r²SCAN, at a cutoff of 510 eV, with no spin–orbit coupling, zero-point energy, tunnelling or entropy. The periodic cell has 146 sites and one defect, 8.9 Å from its images. Its size is fixed, as are the atoms at its second interface, 15.0 Å away through the Mo and 8.6 Å on the other side. The perfect crystal's cell has 128 sites, and meshes that are about as dense. A learned potential proposed the defect's forms and the hops between them, some of several atoms at once, from 4.5 Å into the Mo, where heights are negative, to 1.0 Å beyond the interface. The guest wasn't tried on the sites of the TiN or inside that, where it may lie lower. An optimiser of ours then relaxed on r²SCAN's forces the forms that might be lowest, and the forms and saddles of the lowest routes, aiming at 0.03 eV/Å, on 5 k-points and with a Gaussian smearing of 0.25 eV. Those runs had no spin. It passed by those of the host's hops that the potential, corrected by the case's DFT results, put about 0.3 eV or more under their route's top. Hops in which atoms pass from site to site in a ring round the cell were left out. Each relaxed hop was traced from end to end, in steps that move no atom by more than about 1 Å, so a short one may have no points but its ends and its top. No frequencies were calculated. Each energy is a single point on 33 k-points, with a search for lower electronic states, extrapolated from a smearing of 0.15 eV. There the program solves a few k-points and interpolates to the rest, and the search's trials take a coarser mesh. The other methods are such single points on r²SCAN's deciding structures, on 33 k-points, scaled to their own volume of Mo: PBEsol (480 eV, lengths × 0.9932) and RPBE (480 eV, lengths × 1.008). Lengths, charges and moments are r²SCAN's. A route is a chain of hops that carries Be on without end, at least partly along the named direction, and its migration barrier is its highest point over that defect's lowest form. A guest and its vacancy or extra atom travel together, within about half the cell's width, so routes on which they part are left out. Each activation energy counts from the lowest state in its own cell, so where the interface binds the mover it can have a higher one than the crystal and still carry more. An activation energy adds the cost of forming that defect from the lowest state of Be in the same cell, with the host's atoms taken from or given to the perfect crystal.", "known_errors": "In random cases without a gap, a second search, twice as hard and on another potential, changed the easiest direction's value by 0.03 eV on average (2% of the mean value), and by over 0.1 eV in 4 of 32, and the other direction's by 0.02 eV on average (1% of the mean value), and by over 0.1 eV in 3 of 32. In tests, mostly of metals' grain boundaries, a new search in a cell of about twice the area changed the easiest direction's value by 0.15 eV on average (8% of the mean value), and by over 0.1 eV in 7 of 12, and the other direction's by 0.13 eV on average (6% of the mean value), and by over 0.1 eV in 3 of 11. One ordered boundary or interface at 0 K isn't a real one, which is more disordered and has many routes.", "lab_check": "This sort missed its lab check, of activation energies along wires' interfaces. Differences between liners or caps were off by 0.39 eV, or 128% of their measured size. Real liners and caps are often amorphous, and ours are crystals.", "clean_interface": {"method": "r²SCAN", "surface_cells_of_wire_and_partner": [8, 9], "angle_between_their_shortest_lattice_vectors_deg": 45.0, "wire_strain_percent": 0, "partner_principal_strains_percent": [-0.7, -0.7], "wire_thickness_A": 15.0, "partner_thickness_A": 8.7, "wire_atoms_in_a_full_layer": 8, "wire_atoms_added_at_the_interface": 2, "wires_outer_layers": [{"atoms": 10, "spacing_from_the_partners_first_layer_A": 2.23}], "pairs_across_the_interface": {"Mo-N": {"shortest_A": 2.03, "within_2.7_A": {"pairs_per_nm2": 11.3, "mean_A": 2.19}}, "Mo-Ti": {"shortest_A": 2.56, "within_3.77_A": {"pairs_per_nm2": 46.6, "mean_A": 3.04}}}, "work_of_separation_J_m2": 2.38, "parted_face": "The faces keep the interface's own arrangement or number of atoms, so they aren't both perfect.", "work_of_adhesion_against_a_perfect_face_J_m2": 2.26, "work_of_parting_one_layer_within_the_wire_J_m2": 4.89, "found_by": "learned potentials' searches over translations and the number of the wire's atoms, with the lowest forms relaxed in r²SCAN. The orientation and termination were chosen, and the interface was kept sharp."}, "in_the_perfect_crystal": [{"defect": "Be on a site", "searched": {"PET-MAD": {"starts": 5, "forms": 1}, "r²SCAN": {"forms": 1}}, "forms": [{"form": "A", "Be": {"neighbours_A": {"Mo": [2.73, 2.73, 2.73, 2.73, 2.73, 2.73, 2.73, 2.73, 3.09, 3.1, 3.1, 3.1, 3.1, 3.1]}, "next_atom_beyond_those_A": 4.45, "Voronoi_volume_A3": 15.4, "from_the_nearest_Mo_site_A": 0.0, "Bader_charge_e": 0.71}, "over_the_lowest_form_eV": {"r²SCAN": 0.0}}], "lowest_form_over_the_lowest_state_of_Be_here_eV": {"r²SCAN": 0.0, "PBEsol": 0.0, "RPBE": 0.0}}, {"defect": "Be in place of Mo, with one Mo vacancy", "searched": {"PET-MAD": {"starts": 25, "forms": 8, "paths": 19}, "r²SCAN": {"forms": 8, "paths": 2, "further_tops_looked_at": 1}}, "forms": [{"form": "A", "Be": {"neighbours_A": {"Mo": [2.73, 2.73, 2.73, 2.73, 2.73, 2.73, 2.73, 2.74, 3.09, 3.09, 3.09, 3.09, 3.09, 3.1]}, "next_atom_beyond_those_A": 4.45, "Voronoi_volume_A3": 15.4, "from_the_nearest_Mo_site_A": 0.0, "Bader_charge_e": 0.71}, "emptiest_Mo_site_before_it_was_emptied": {"neighbours_A": {"Mo": [2.73, 2.73, 2.73, 2.73, 2.73, 2.73, 2.73, 2.73, 3.15, 3.15, 3.15, 3.15, 3.15, 3.15]}, "next_atom_beyond_those_A": 4.46, "Voronoi_volume_A3": 15.6}, "nearest_atom_to_that_site_now_A": 2.7, "Be_to_that_A": 5.23, "over_the_lowest_form_eV": {"r²SCAN": 0.0}}, {"form": "B", "Be": {"neighbours_A": {"Mo": [2.73, 2.73, 2.73, 2.73, 2.73, 2.73, 2.74, 2.74, 3.09, 3.09, 3.09, 3.09, 3.1, 3.11]}, "next_atom_beyond_those_A": 4.45, "Voronoi_volume_A3": 15.4, "from_the_nearest_Mo_site_A": 0.01, "Bader_charge_e": 0.71}, "emptiest_Mo_site_before_it_was_emptied": {"neighbours_A": {"Mo": [2.73, 2.73, 2.73, 2.73, 2.73, 2.73, 2.73, 2.73, 3.15, 3.15, 3.15, 3.15, 3.15, 3.15]}, "next_atom_beyond_those_A": 4.46, "Voronoi_volume_A3": 15.6}, "nearest_atom_to_that_site_now_A": 2.71, "Be_to_that_A": 6.86, "over_the_lowest_form_eV": {"r²SCAN": 0.01}}, {"form": "C", "Be": {"neighbours_A": {"Mo": [2.7, 2.7, 2.7, 2.72, 2.73, 2.73, 2.73, 3.09, 3.09, 3.09, 3.09, 3.09, 3.09]}, "next_atom_beyond_those_A": 4.44, "Voronoi_volume_A3": 16.7, "from_the_nearest_Mo_site_A": 0.02, "Bader_charge_e": 0.66}, "emptiest_Mo_site_before_it_was_emptied": {"neighbours_A": {"Mo": [2.73, 2.73, 2.73, 2.73, 2.73, 2.73, 2.73, 2.73, 3.15, 3.15, 3.15, 3.15, 3.15, 3.15]}, "next_atom_beyond_those_A": 4.46, "Voronoi_volume_A3": 15.6}, "nearest_atom_to_that_site_now_A": 2.67, "Be_to_that_A": 2.75, "over_the_lowest_form_eV": {"r²SCAN": 0.02}}, {"form": "D", "Be": {"neighbours_A": {"Mo": [2.73, 2.73, 2.73, 2.73, 2.73, 2.73, 2.73, 2.73, 3.08, 3.08, 3.09, 3.1, 3.1, 3.1]}, "next_atom_beyond_those_A": 4.45, "Voronoi_volume_A3": 15.4, "from_the_nearest_Mo_site_A": 0.0, "Bader_charge_e": 0.7}, "emptiest_Mo_site_before_it_was_emptied": {"neighbours_A": {"Mo": [2.73, 2.73, 2.73, 2.73, 2.73, 2.73, 2.73, 2.73, 3.15, 3.15, 3.15, 3.15, 3.15, 3.15]}, "next_atom_beyond_those_A": 4.46, "Voronoi_volume_A3": 15.6}, "nearest_atom_to_that_site_now_A": 2.7, "Be_to_that_A": 4.46, "over_the_lowest_form_eV": {"r²SCAN": 0.06}}, {"form": "E", "Be": {"neighbours_A": {"Mo": [2.7, 2.7, 2.7, 2.7, 2.73, 2.74, 2.74, 2.74, 3.05, 3.08, 3.08, 3.08, 3.08]}, "next_atom_beyond_those_A": 4.42, "Voronoi_volume_A3": 15.5, "from_the_nearest_Mo_site_A": 0.05, "Bader_charge_e": 0.61}, "emptiest_Mo_site_before_it_was_emptied": {"neighbours_A": {"Mo": [2.73, 2.73, 2.73, 2.73, 2.73, 2.73, 2.73, 2.73, 3.15, 3.15, 3.15, 3.15, 3.15, 3.15]}, "next_atom_beyond_those_A": 4.46, "Voronoi_volume_A3": 15.6}, "nearest_atom_to_that_site_now_A": 2.7, "Be_to_that_A": 3.2, "over_the_lowest_form_eV": {"r²SCAN": 0.21}}], "lowest_form_over_the_lowest_state_of_Be_here_eV": {"r²SCAN": 3.07, "PBEsol": 3.0, "RPBE": 2.78}, "main_hops": [{"hop": 1, "between_forms": ["C", "C"], "atoms_that_move_A": [["Be", 2.76]], "Be_at_the_top": {"neighbours_A": {"Mo": [2.59, 2.59, 2.59, 2.59, 2.59, 2.59]}, "next_atom_beyond_those_A": 3.39, "Voronoi_volume_A3": 18.6}, "top_over_its_two_ends_eV": {"r²SCAN": [0.5, 0.5]}, "top_over_the_lowest_form_eV": {"r²SCAN": 0.52}}, {"hop": 2, "between_forms": ["C", "E"], "atoms_that_move_A": [["Mo", 2.64]], "Mo_at_the_top": {"neighbours_A": {"Mo": [2.58, 2.59, 2.72, 2.74, 2.75], "Be": [2.67]}, "next_atom_beyond_those_A": 3.12, "Voronoi_volume_A3": 19.1, "Bader_charge_e": -0.0}, "top_over_its_two_ends_eV": {"r²SCAN": [1.27, 1.08]}, "top_over_the_lowest_form_eV": {"r²SCAN": 1.29}}], "lowest_route_in_any_direction": {"hops_in_a_repeat": 5, "repeat_A": 2.74, "highest_hop": 2, "migration_barrier_eV": {"r²SCAN": 1.29, "PBEsol": 1.21, "RPBE": 1.15}}}, {"defect": "Be as an interstitial, or on a site beside an interstitial Mo atom", "searched": {"PET-MAD": {"starts": 47, "forms": 5, "paths": 98}, "r²SCAN": {"forms": 1, "paths": 1}}, "forms": [{"form": "A", "Be": {"neighbours_A": {"Mo": [2.03, 2.03, 2.26, 2.26, 2.26, 2.26]}, "next_atom_beyond_those_A": 3.52, "Voronoi_volume_A3": 10.3, "from_the_nearest_Mo_site_A": 1.58, "Bader_charge_e": 1.01}, "over_the_lowest_form_eV": {"r²SCAN": 0.0}}], "lowest_form_over_the_lowest_state_of_Be_here_eV": {"r²SCAN": 3.15, "PBEsol": 3.23, "RPBE": 2.99}, "main_hops": [{"hop": 1, "between_forms": ["A", "A"], "atoms_that_move_A": [["Be", 1.58]], "Be_at_the_top": {"neighbours_A": {"Mo": [2.1, 2.1, 2.1, 2.1]}, "next_atom_beyond_those_A": 2.76, "Voronoi_volume_A3": 11.0, "Bader_charge_e": 0.99}, "top_over_its_two_ends_eV": {"r²SCAN": [0.81, 0.81]}, "top_over_the_lowest_form_eV": {"r²SCAN": 0.81}}], "lowest_route_in_any_direction": {"hops_in_a_repeat": 2, "repeat_A": 3.15, "highest_hop": 1, "migration_barrier_eV": {"r²SCAN": 0.81, "PBEsol": 0.74, "RPBE": 0.72}}}], "at_the_interface": [{"defect": "Be on a site", "searched": {"PET-MAD": {"starts": 29, "forms": 13}, "r²SCAN": {"forms": 1}}, "forms": [{"form": "A", "Be": {"height_A": -1.85, "neighbours_A": {"Mo": [2.53, 2.53, 2.53, 2.54, 2.66, 2.73, 2.74, 2.74, 2.75], "Ti": [2.61]}, "next_atom_beyond_those_A": 3.53, "Voronoi_volume_A3": 14.0, "from_the_nearest_Mo_site_A": 0.02, "Bader_charge_e": 0.46}, "over_the_lowest_form_eV": {"r²SCAN": 0.0}}], "lowest_form_over_the_lowest_state_of_Be_here_eV": {"r²SCAN": 0.0, "PBEsol": 0.0, "RPBE": 0.0}}, {"defect": "Be in place of Mo, with one Mo vacancy", "searched": {"PET-MAD": {"starts": 197, "forms": 197, "paths": 320}, "r²SCAN": {"forms": 29, "paths": 13, "further_tops_looked_at": 7}}, "forms": [{"form": "A", "Be": {"height_A": -1.82, "neighbours_A": {"Mo": [2.48, 2.5, 2.5, 2.55, 2.58, 2.58, 2.67, 2.81, 2.82], "Ti": [2.63]}, "next_atom_beyond_those_A": 3.52, "Voronoi_volume_A3": 13.6, "from_the_nearest_Mo_site_A": 0.02}, "emptiest_Mo_site_before_it_was_emptied": {"height_A": -0.82, "neighbours_A": {"N": [2.04]}, "next_atom_beyond_those_A": 2.52, "Voronoi_volume_A3": 15.1}, "nearest_atom_to_that_site_now_A": 1.77, "Be_to_that_A": 4.75, "host_atoms_well_off_their_sites": 1, "over_the_lowest_form_eV": {"r²SCAN": 0.0}}, {"form": "B", "Be": {"height_A": -0.36, "neighbours_A": {"N": [1.63]}, "next_atom_beyond_those_A": 2.4, "Voronoi_volume_A3": 10.8, "from_the_nearest_Mo_site_A": 0.63, "Bader_charge_e": 0.97}, "emptiest_Mo_site_before_it_was_emptied": {"height_A": -1.83, "neighbours_A": {"Ti": [2.56], "Mo": [2.6, 2.61, 2.61, 2.61, 2.74, 2.86, 2.86, 2.86, 2.86]}, "next_atom_beyond_those_A": 3.54, "Voronoi_volume_A3": 15.3}, "nearest_atom_to_that_site_now_A": 2.12, "Be_to_that_A": 5.0, "host_atoms_well_off_their_sites": 1, "over_the_lowest_form_eV": {"r²SCAN": 0.22}}, {"form": "C", "Be": {"height_A": -1.83, "neighbours_A": {"Mo": [2.36, 2.38, 2.46, 2.47, 2.58, 2.63, 2.7, 2.74, 2.83], "Ti": [2.68]}, "next_atom_beyond_those_A": 3.47, "Voronoi_volume_A3": 13.0, "from_the_nearest_Mo_site_A": 1.17, "Bader_charge_e": 0.99}, "emptiest_Mo_site_before_it_was_emptied": {"height_A": -0.82, "neighbours_A": {"N": [2.04]}, "next_atom_beyond_those_A": 2.52, "Voronoi_volume_A3": 15.1}, "nearest_atom_to_that_site_now_A": 2.0, "Be_to_that_A": 4.45, "host_atoms_well_off_their_sites": 1, "over_the_lowest_form_eV": {"r²SCAN": 0.87}}, {"form": "D", "Be": {"height_A": -1.77, "neighbours_A": {"Mo": [2.48, 2.48, 2.5, 2.5, 2.6, 2.61, 2.74, 2.86], "Ti": [2.88]}, "next_atom_beyond_those_A": 3.27, "Voronoi_volume_A3": 15.2, "from_the_nearest_Mo_site_A": 0.9, "Bader_charge_e": 1.0}, "emptiest_Mo_site_before_it_was_emptied": {"height_A": -1.83, "neighbours_A": {"Ti": [2.56], "Mo": [2.6, 2.61, 2.61, 2.61, 2.74, 2.86, 2.86, 2.86, 2.86]}, "next_atom_beyond_those_A": 3.54, "Voronoi_volume_A3": 15.3}, "nearest_atom_to_that_site_now_A": 2.44, "Be_to_that_A": 3.48, "over_the_lowest_form_eV": {"r²SCAN": 1.03}}, {"form": "E", "Be": {"height_A": -1.76, "neighbours_A": {"Mo": [2.47, 2.51, 2.53, 2.54, 2.55, 2.74, 2.84, 2.95, 3.02], "Ti": [2.84]}, "next_atom_beyond_those_A": 3.22, "Voronoi_volume_A3": 15.0, "from_the_nearest_Mo_site_A": 0.89, "Bader_charge_e": 0.92}, "emptiest_Mo_site_before_it_was_emptied": {"height_A": -0.82, "neighbours_A": {"N": [2.03]}, "next_atom_beyond_those_A": 2.51, "Voronoi_volume_A3": 15.1}, "nearest_atom_to_that_site_now_A": 1.85, "Be_to_that_A": 4.33, "host_atoms_well_off_their_sites": 1, "over_the_lowest_form_eV": {"r²SCAN": 1.24}}], "lowest_form_over_the_lowest_state_of_Be_here_eV": {"r²SCAN": 0.69, "PBEsol": 0.79, "RPBE": 0.58}, "main_hops": [{"hop": 1, "between_forms": ["C", "B"], "atoms_that_move_A": [["Be", 2.48], ["Mo", 1.34], ["Mo", 1.15], ["Ti", 0.82]], "Be_at_the_top": {"height_A": -0.98, "neighbours_A": {"Mo": [2.26, 2.33, 2.4, 2.52], "Ti": [2.36], "N": [2.41]}, "next_atom_beyond_those_A": 3.01, "Voronoi_volume_A3": 13.4, "Bader_charge_e": 1.13}, "top_over_its_two_ends_eV": {"r²SCAN": [1.5, 2.15]}, "top_over_the_lowest_form_eV": {"r²SCAN": 2.37}}, {"hop": 2, "between_forms": ["one that isn't listed", "one that isn't listed"], "atoms_that_move_A": [["Be", 2.45], ["Mo", 1.3], ["Mo", 1.16]], "Be_at_the_top": {"height_A": -0.98, "neighbours_A": {"Mo": [2.26, 2.34, 2.39, 2.5], "Ti": [2.35], "N": [2.38]}, "next_atom_beyond_those_A": 3.0, "Voronoi_volume_A3": 13.3, "Bader_charge_e": 1.13}, "top_over_the_lowest_form_eV": {"r²SCAN": 2.42}}, {"hop": 3, "between_forms": ["one that isn't listed", "D"], "atoms_that_move_A": [["Mo", 2.82], ["Mo", 2.35], ["Mo", 0.85]], "Mo_at_the_top": {"height_A": -1.16, "neighbours_A": {"N": [2.31], "Mo": [2.4, 2.49], "Ti": [2.64]}, "next_atom_beyond_those_A": 3.06, "Voronoi_volume_A3": 18.8, "Bader_charge_e": 0.1}, "top_over_the_lowest_form_eV": {"r²SCAN": 2.43}}, {"hop": 4, "between_forms": ["E", "D"], "atoms_that_move_A": [["Mo", 2.81], ["Mo", 2.36], ["Mo", 0.86]], "Mo_at_the_top": {"height_A": -1.25, "neighbours_A": {"Mo": [2.4, 2.48], "N": [2.43], "Ti": [2.64]}, "next_atom_beyond_those_A": 3.05, "Voronoi_volume_A3": 18.6}, "top_over_its_two_ends_eV": {"r²SCAN": [1.23, 1.44]}, "top_over_the_lowest_form_eV": {"r²SCAN": 2.47}}], "lowest_route_along_[010]": {"hops_in_a_repeat": 22, "repeat_A": {"[010]": 6.3, "[-100]": 6.3}, "highest_hop": 4, "migration_barrier_eV": {"r²SCAN": 2.47, "PBEsol": 2.45, "RPBE": 2.31}}, "lowest_route_along_[-100]": {"hops_in_a_repeat": 22, "repeat_A": {"[010]": 6.3, "[-100]": 6.3}, "highest_hop": 4, "migration_barrier_eV": {"r²SCAN": 2.47, "PBEsol": 2.45, "RPBE": 2.31}}}, {"defect": "Be as an interstitial, or on a site beside an interstitial Mo atom", "searched": {"PET-MAD": {"starts": 261, "forms": 96, "paths": 1301}, "r²SCAN": {"forms": 13, "paths": 6, "further_tops_looked_at": 26}}, "forms": [{"form": "A", "Be": {"height_A": -2.03, "neighbours_A": {"Mo": [2.24, 2.3, 2.3, 2.48, 2.48, 2.62, 2.62, 2.62, 2.7]}, "next_atom_beyond_those_A": 3.13, "Voronoi_volume_A3": 11.9, "from_the_nearest_Mo_site_A": 1.3, "Bader_charge_e": 1.25}, "host_atoms_well_off_their_sites": 1, "over_the_lowest_form_eV": {"r²SCAN": 0.0}}, {"form": "B", "Be": {"height_A": -2.03, "neighbours_A": {"Mo": [2.24, 2.3, 2.3, 2.48, 2.49, 2.62, 2.62, 2.62, 2.71]}, "next_atom_beyond_those_A": 3.14, "Voronoi_volume_A3": 11.9, "from_the_nearest_Mo_site_A": 1.32, "Bader_charge_e": 1.25}, "host_atoms_well_off_their_sites": 1, "over_the_lowest_form_eV": {"r²SCAN": 0.06}}, {"form": "C", "Be": {"height_A": -2.51, "neighbours_A": {"Mo": [2.25, 2.26, 2.26, 2.27, 2.27, 2.4, 2.41]}, "next_atom_beyond_those_A": 3.44, "Voronoi_volume_A3": 11.3, "from_the_nearest_Mo_site_A": 2.02, "Bader_charge_e": 1.09}, "over_the_lowest_form_eV": {"r²SCAN": 0.57}}, {"form": "D", "Be": {"height_A": -0.89, "neighbours_A": {"Ti": [2.3, 2.74], "Mo": [2.31, 2.34, 2.34, 2.36, 2.49, 2.5], "N": [2.7, 2.72]}, "next_atom_beyond_those_A": 3.36, "Voronoi_volume_A3": 11.4, "from_the_nearest_Mo_site_A": 2.01}, "over_the_lowest_form_eV": {"r²SCAN": 0.78}}], "lowest_form_over_the_lowest_state_of_Be_here_eV": {"r²SCAN": 1.52, "PBEsol": 1.38, "RPBE": 1.36}, "main_hops": [{"hop": 1, "between_forms": ["D", "C"], "atoms_that_move_A": [["Be", 2.73]], "Be_at_the_top": {"height_A": -1.5, "neighbours_A": {"Mo": [2.17, 2.22, 2.22, 2.37, 2.37], "Ti": [2.63]}, "next_atom_beyond_those_A": 3.02, "Voronoi_volume_A3": 12.5, "Bader_charge_e": 1.25}, "top_over_its_two_ends_eV": {"r²SCAN": [0.77, 0.98]}, "top_over_the_lowest_form_eV": {"r²SCAN": 1.55}}], "lowest_route_along_[010]": {"hops_in_a_repeat": 6, "repeat_A": {"[010]": 6.3, "[-100]": 6.3}, "highest_hop": 1, "migration_barrier_eV": {"r²SCAN": 1.55, "PBEsol": 1.55, "RPBE": 1.47}}, "lowest_route_along_[-100]": {"hops_in_a_repeat": 6, "repeat_A": {"[010]": 6.3, "[-100]": 6.3}, "highest_hop": 1, "migration_barrier_eV": {"r²SCAN": 1.55, "PBEsol": 1.55, "RPBE": 1.47}}}], "result": {"in the perfect crystal": {"carried_in_r²SCAN_by": "Be as an interstitial, or on a site beside an interstitial Mo atom", "activation_energy_eV": {"r²SCAN": 3.95, "PBEsol": 3.96, "RPBE": 3.72}}, "along [010]": {"carried_in_r²SCAN_by": "Be as an interstitial, or on a site beside an interstitial Mo atom", "activation_energy_eV": {"r²SCAN": 3.07, "PBEsol": 2.92, "RPBE": 2.83}}, "along [-100]": {"carried_in_r²SCAN_by": "Be as an interstitial, or on a site beside an interstitial Mo atom", "activation_energy_eV": {"r²SCAN": 3.07, "PBEsol": 2.92, "RPBE": 2.83}}, "segregation_energy_eV_negative_if_bound": {"r²SCAN": -2.11, "PBEsol": -1.97, "RPBE": -1.91}, "easiest_top_over_the_lowest_state_in_the_perfect_crystal_eV": {"r²SCAN": 0.96, "PBEsol": 0.96, "RPBE": 0.93}, "easiest_direction_less_the_perfect_crystal_eV": {"r²SCAN": -0.89, "PBEsol": -1.04, "RPBE": -0.89}, "agreement": "The methods agree on the sign. In r²SCAN, PBEsol and RPBE the activation energy is lower along the interface. They span 0.15 eV, or 14% of the largest.", "with_the_segregation_energy_counted": {"about": "That difference plus the segregation energy is the change in the activation energy of the flux of Be, while it's dilute and in equilibrium with the perfect crystal. A strongly bound one soon fills its sites, and then gains less.", "easiest_direction_less_the_perfect_crystal_eV": {"r²SCAN": -2.99, "PBEsol": -3.0, "RPBE": -2.79}, "agreement": "The methods agree on the sign. In r²SCAN, PBEsol and RPBE that flux has a lower activation energy along the interface. They span 0.21 eV, or 7% of the largest."}, "log10_rates": {"about": "The common logarithm of (kT/h) exp(−E/kT), per second, with that activation energy as E. The prefactor is assumed, and entropies and correlation are left out, so it may be off by a few powers of ten.", "at_100_C": {"easiest direction": {"r²SCAN": -28.6, "PBEsol": -26.5, "RPBE": -25.3, "spread": 3.3}, "perfect crystal": {"r²SCAN": -40.5, "PBEsol": -40.6, "RPBE": -37.4, "spread": 3.2}}, "at_400_C": {"easiest direction": {"r²SCAN": -9.8, "PBEsol": -8.7, "RPBE": -8.0, "spread": 1.8}, "perfect crystal": {"r²SCAN": -16.4, "PBEsol": -16.5, "RPBE": -14.7, "spread": 1.8}}}}, "structures": {"of": "Be as an interstitial, or on a site beside an interstitial Mo atom, at the interface, relaxed in r²SCAN", "cell_A": [[6.3013, 6.3013, 0.0], [-6.3013, 6.3013, 0.0], [-0.3913, -0.3913, 23.6406]], "interface_at_z_A": 11.82, "symbols": "Ti N Ti N Ti N Ti N Ti N Ti N Ti N Ti N Ti N Mo Mo Mo Mo Mo Mo Mo Mo Ti N Ti N Ti N Ti N Ti N Ti N Ti N Ti N Ti N Ti N Ti N Ti N Ti N Ti N Ti N Ti N Ti N Ti N Ti N Ti N Ti N Ti N Ti N Ti N Ti N Ti N Ti N Mo Mo Mo Mo Mo Mo Mo Mo Mo Mo Mo Mo Mo Mo Mo Mo Mo Mo Mo Mo Mo Mo Mo Mo Mo Mo Mo Mo Mo Mo Mo Mo Mo Mo Mo Mo Mo Mo Mo Mo Mo Mo Mo Mo Mo Mo Mo Mo Mo Mo Mo Mo Mo Mo Mo Mo Mo Mo Mo Mo Mo Mo Mo Mo Mo Mo Be", "lowest_form_A": [[6.43, -4.07, 19.22], [6.33, -6.25, 19.46], [2.11, 0.07, 19.35], [2.19, -2.01, 19.34], [4.27, -2.09, 19.35], [4.25, -4.17, 19.46], [10.57, 0.07, 19.35], [10.54, -2.02, 19.36], [6.41, 4.2, 19.25], [6.34, 2.15, 19.35], [8.4, 2.21, 19.25], [8.48, 0.04, 19.36], [8.42, -2.08, 19.26], [2.19, 2.15, 19.35], [4.27, 2.18, 19.27], [4.27, 0.07, 19.15], [6.38, 0.07, 19.27], [6.35, -2.0, 19.35], [5.86, 5.15, 21.56], [5.78, -4.72, 21.58], [9.35, 1.66, 21.56], [2.71, -1.48, 21.5], [2.71, 1.81, 21.5], [9.28, -1.22, 21.51], [6.01, -1.49, 21.5], [6.02, 1.83, 21.51], [6.36, 2.05, 12.9], [6.36, -0.02, 12.85], [8.43, 0.1, 13.0], [8.46, -2.08, 13.04], [4.28, 4.16, 13.04], [4.22, 2.12, 12.87], [4.29, 0.09, 12.99], [4.25, -2.08, 13.04], [6.36, -2.12, 12.99], [6.35, -4.19, 12.87], [8.41, -4.18, 12.95], [2.15, 0.02, 13.0], [2.13, -2.14, 13.04], [8.5, 2.11, 12.89], [4.3, -4.19, 12.94], [10.57, 0.02, 13.01], [6.36, -6.27, 12.9], [6.36, 4.19, 13.11], [6.36, 0.03, 15.04], [6.36, -2.07, 15.08], [8.45, -2.07, 15.08], [2.16, 2.13, 15.07], [4.25, 2.13, 15.06], [4.25, 0.03, 15.05], [4.27, -2.08, 15.07], [4.26, -4.17, 15.08], [6.36, -4.18, 15.12], [0.06, 0.03, 15.08], [2.14, 0.03, 15.04], [2.16, -2.07, 15.1], [8.46, 2.13, 15.09], [8.47, 0.03, 15.08], [10.58, 0.03, 15.06], [10.55, -2.07, 15.1], [6.36, 4.22, 15.11], [6.36, 2.12, 15.04], [6.34, -2.03, 17.2], [6.36, -4.16, 17.19], [2.17, 2.12, 17.2], [2.14, 0.05, 17.21], [4.25, 0.04, 17.19], [4.26, -2.07, 17.22], [4.26, -4.18, 17.26], [10.57, 0.05, 17.23], [6.34, -6.25, 17.27], [6.36, 4.25, 17.2], [2.18, -2.03, 17.21], [8.46, 2.15, 17.19], [8.49, 0.05, 17.21], [8.46, -2.06, 17.19], [10.56, -2.02, 17.23], [4.26, 2.15, 17.19], [6.35, 2.13, 17.19], [6.37, 0.04, 17.18], [1.26, 0.22, 23.02], [7.55, -2.93, 22.98], [4.39, -2.91, 23.02], [4.39, 0.22, 22.94], [4.4, 3.35, 22.98], [10.68, 0.21, 23.17], [7.52, 0.22, 22.98], [7.53, 3.36, 22.99], [3.22, 2.2, 0.96], [9.5, -0.96, 0.97], [6.36, -0.93, 0.96], [6.35, 2.2, 0.97], [6.37, 5.34, 0.98], [6.37, -4.08, 0.98], [9.49, 2.22, 0.98], [3.22, -0.94, 0.96], [4.79, 3.79, 2.51], [11.08, 0.65, 2.55], [7.93, 0.65, 2.51], [7.93, 3.8, 2.52], [1.64, 0.65, 2.51], [7.94, -2.5, 2.5], [4.78, -2.49, 2.51], [4.79, 0.65, 2.49], [9.5, 2.25, 4.12], [3.21, -0.9, 4.11], [6.36, 5.39, 4.11], [6.36, -4.05, 4.09], [6.36, -0.89, 4.11], [6.36, 2.25, 4.13], [3.22, 2.25, 4.11], [9.51, -0.9, 4.11], [4.77, -2.45, 5.64], [4.79, 0.69, 5.68], [1.65, 0.7, 5.62], [7.95, -2.45, 5.64], [7.93, 0.69, 5.68], [7.94, 3.85, 5.68], [4.79, 3.85, 5.68], [11.07, 0.7, 5.64], [6.36, -0.84, 7.25], [6.36, 2.31, 7.27], [3.28, 2.29, 7.25], [9.52, -0.88, 7.23], [9.45, 2.3, 7.25], [3.21, -0.87, 7.24], [6.36, 5.46, 7.21], [6.36, -3.99, 7.14], [8.06, 0.54, 8.84], [7.97, 4.08, 8.89], [4.77, 4.07, 8.89], [11.1, 0.88, 8.65], [4.89, -2.55, 8.72], [4.67, 0.56, 8.85], [1.63, 0.89, 8.65], [7.84, -2.55, 8.71], [9.15, 2.21, 10.56], [2.24, -0.14, 10.96], [6.35, 4.11, 11.07], [6.36, -4.05, 10.52], [6.36, -0.64, 10.68], [6.39, 1.99, 10.01], [3.6, 2.23, 10.6], [10.48, -0.16, 10.96], [4.1, -1.9, 11.01], [8.6, -1.9, 11.01], [6.36, -6.65, 9.79]], "top_of_the_easiest_route_A": [[6.43, -4.07, 19.22], [6.33, -6.25, 19.46], [2.11, 0.07, 19.35], [2.19, -2.01, 19.34], [4.27, -2.09, 19.35], [4.25, -4.17, 19.46], [10.57, 0.07, 19.35], [10.54, -2.02, 19.36], [6.41, 4.2, 19.25], [6.34, 2.15, 19.35], [8.4, 2.21, 19.25], [8.48, 0.04, 19.36], [8.42, -2.08, 19.26], [2.19, 2.15, 19.35], [4.27, 2.18, 19.27], [4.27, 0.07, 19.15], [6.38, 0.07, 19.27], [6.35, -2.0, 19.35], [5.86, 5.15, 21.56], [5.78, -4.72, 21.58], [9.35, 1.66, 21.56], [2.71, -1.48, 21.5], [2.71, 1.81, 21.5], [9.28, -1.22, 21.51], [6.01, -1.49, 21.5], [6.02, 1.83, 21.51], [6.4, 2.13, 12.67], [6.38, 0.01, 12.87], [8.46, 0.06, 12.94], [8.48, -2.07, 13.09], [4.35, 4.17, 13.04], [4.28, 2.12, 12.89], [4.32, 0.09, 13.02], [4.28, -2.06, 13.04], [6.38, -2.12, 12.99], [6.38, -4.16, 12.92], [8.42, -4.18, 13.02], [2.18, 0.04, 13.02], [2.13, -2.11, 13.04], [8.51, 2.14, 12.88], [4.34, -4.16, 12.99], [10.6, 0.04, 13.09], [6.4, -6.2, 13.02], [6.4, 4.24, 12.9], [6.39, 0.06, 15.04], [6.38, -2.05, 15.09], [8.48, -2.06, 15.09], [2.18, 2.14, 15.1], [4.3, 2.15, 15.07], [4.28, 0.04, 15.06], [4.28, -2.06, 15.07], [4.27, -4.16, 15.1], [6.37, -4.15, 15.14], [0.08, 0.04, 15.12], [2.17, 0.04, 15.07], [2.18, -2.06, 15.09], [8.46, 2.14, 15.06], [8.48, 0.05, 15.07], [10.58, 0.05, 15.09], [10.58, -2.06, 15.1], [6.38, 4.22, 15.09], [6.38, 2.14, 15.03], [6.35, -2.02, 17.21], [6.36, -4.15, 17.2], [2.19, 2.13, 17.21], [2.15, 0.05, 17.22], [4.26, 0.05, 17.19], [4.27, -2.06, 17.22], [4.26, -4.17, 17.26], [10.57, 0.06, 17.24], [6.35, -6.25, 17.26], [6.37, 4.25, 17.19], [2.19, -2.03, 17.19], [8.47, 2.15, 17.18], [8.49, 0.06, 17.23], [8.47, -2.04, 17.2], [10.57, -2.02, 17.22], [4.27, 2.16, 17.19], [6.36, 2.14, 17.2], [6.38, 0.06, 17.18], [1.25, 0.21, 23.02], [7.53, -2.95, 22.98], [4.38, -2.92, 23.01], [4.38, 0.2, 22.93], [4.38, 3.34, 22.97], [10.67, 0.2, 23.16], [7.51, 0.21, 22.96], [7.52, 3.35, 22.98], [3.19, 2.18, 0.96], [9.47, -0.98, 0.96], [6.33, -0.96, 0.95], [6.32, 2.18, 0.95], [6.34, 5.32, 0.98], [6.34, -4.11, 0.98], [9.47, 2.19, 0.97], [3.19, -0.96, 0.96], [4.74, 3.76, 2.5], [11.05, 0.62, 2.55], [7.89, 0.62, 2.47], [7.9, 3.77, 2.5], [1.6, 0.62, 2.51], [7.9, -2.53, 2.5], [4.74, -2.52, 2.5], [4.74, 0.62, 2.48], [9.46, 2.21, 4.09], [3.16, -0.94, 4.1], [6.31, 5.36, 4.11], [6.31, -4.1, 4.1], [6.3, -0.94, 4.08], [6.3, 2.21, 4.08], [3.16, 2.21, 4.11], [9.46, -0.95, 4.09], [4.72, -2.51, 5.63], [4.71, 0.64, 5.64], [1.58, 0.64, 5.66], [7.88, -2.51, 5.64], [7.88, 0.64, 5.55], [7.88, 3.8, 5.65], [4.71, 3.8, 5.66], [11.02, 0.63, 5.66], [6.26, -0.92, 7.2], [6.26, 2.25, 7.17], [3.17, 2.22, 7.28], [9.43, -0.92, 7.24], [9.43, 2.26, 7.2], [3.13, -0.92, 7.25], [6.29, 5.35, 7.27], [6.3, -4.08, 7.19], [7.8, 0.71, 8.47], [7.98, 3.88, 8.81], [4.66, 3.85, 8.85], [11.08, 0.73, 8.77], [4.85, -2.63, 8.74], [4.63, 0.54, 8.8], [1.44, 0.78, 8.76], [7.79, -2.56, 8.77], [9.04, 2.21, 10.73], [2.29, -0.08, 10.98], [6.41, 4.77, 10.71], [6.3, -4.08, 10.55], [6.32, -0.48, 10.74], [6.39, 2.13, 10.05], [3.73, 2.11, 10.7], [10.7, -0.11, 11.08], [4.12, -1.9, 11.0], [8.64, -2.17, 11.08], [8.62, -0.09, 10.32]]}, "run_times": ["search for forms and paths on the learned potential PET-MAD, 38 runs (127 to 147 atoms): 1 to 1,739 s each on 8 vCPUs (AMD EPYC 9755).", "search for forms and paths on the learned potential PET-MAD, 2 runs (145 to 147 atoms): 3,675 to 8,777 s each on 16 vCPUs (AMD EPYC 9755).", "force constants on the learned potential PET-MAD, from which DFT's optimiser starts, 20 runs (145 to 147 atoms): 48 to 372 s each on 8 vCPUs (AMD EPYC 9755).", "r²SCAN relaxations of forms, paths and saddles in the DFT code, 33 runs (145 to 147 atoms): 12 to 301 s each on one H100.", "r²SCAN single point, with a search for lower electronic states, in the DFT code, 25 runs (127 to 147 atoms): 35 to 59 s each on one H100.", "PBEsol stresses of the perfect crystal, for its lattice, in the DFT code (1 atoms): 5 s on 16 vCPUs (AMD EPYC).", "PBEsol single point, with a search for lower electronic states, in the DFT code, 13 runs (127 to 147 atoms): 25 to 46 s each on one H100.", "RPBE stresses of the perfect crystal, for its lattice, in the DFT code (1 atoms): 4 s on 16 vCPUs (AMD EPYC).", "RPBE single point, with a search for lower electronic states, in the DFT code, 13 runs (127 to 147 atoms): 19 to 34 s each on one H100.", "r²SCAN single point, with a search for lower electronic states, in the DFT code (146 atoms): 46 s on one H200.", "PBEsol single point, with a search for lower electronic states, in the DFT code (146 atoms): 37 s on one H200.", "RPBE single point, with a search for lower electronic states, in the DFT code (146 atoms): 33 s on one H200.", "r²SCAN relaxations of forms, paths and saddles in the DFT code, 12 runs (127 to 129 atoms): 528 to 1,677 s each on 8 vCPUs (AMD EPYC 9755).", "r²SCAN single point, with a search for lower electronic states, in the DFT code (128 atoms): 387 s on 16 vCPUs (AMD EPYC).", "PBEsol single point, with a search for lower electronic states, in the DFT code (128 atoms): 217 s on 16 vCPUs (AMD EPYC).", "RPBE single point, with a search for lower electronic states, in the DFT code (128 atoms): 160 s on 16 vCPUs (AMD EPYC)."]}